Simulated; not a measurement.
{"formula": "Ca2InNbO6", "space_group": "P2_1/c", "property": "surface energy and band edges", "of": {"face": "(0 0 1)", "terminations": ["2 O, with InNb at 0.44 Å beneath it as cut", "Ca2O2, with 2 O at 1.54 Å beneath it as cut"]}, "method": {"name": "r²SCAN on a slab, with HSE06 for the band edges that are marked so", "program": "dft", "known_error": "In our tests on ten faces, ionisation energies were on average 0.4 eV off in HSE06 and 0.8 in r²SCAN, and up to 1.1 and 1.7 too low (MgO), and seven faces' affinities 0.3 and 0.4 eV off on average, and up to 0.9 and 1.2; the surface energy is untested."}, "notes": ["The band edges are the crystal's own, and leave out the face's states in the gap, which either side may hold.", "The cut breaks 19.0 Ca–O (2.35 to 2.86 Å), 3.2 In–O (2.16 Å) and 3.2 Nb–O (1.99 Å) bonds per nm², for the two new faces together.", "The slab's two sides differ, so its energy and stress are their means, and any pair of numbers is in the order of the terminations.", "The slab is bare and stoichiometric. A learned potential (PET-OMat) chose its cut and starting positions, from which r²SCAN relaxed it, with its middle held. A reconstruction may have been missed.", "The remaining notes are on the crystal's structure and ground state.", "In a wide-gap oxide of Ti, V, Nb, Ta, Mo or W, the gap in r²SCAN is typically 0 to 15% below the measured edge of absorption, by our tests."], "values": {"mean_surface_energy_J_per_m2": 1.26, "ionisation_energy_eV": [6.64, 5.15], "electron_affinity_eV": [2.6, 1.11], "ionisation_energy_hse06_eV": [7.31, 5.85], "electron_affinity_hse06_eV": [2.23, 0.78], "filled_surface_states_above_valence_top_eV": 0.45, "mean_tensile_surface_stress_averaged_over_directions_N_per_m": 0.7, "outer_atoms_move_out_from_slab_middle_A": [{"O": -0.05}, {"O": -0.02, "Ca": -0.22}]}, "structure": {"cell": {"a": 5.512, "b": 5.722, "c": 9.634, "beta": 124.74}, "sites": [["Ca", "4e", 0.2327, 0.0552, 0.7473], ["In", "2a", 0, 0, 0], ["Nb", "2d", 0.5, 0, 0.5], ["O", "4e", 0.1564, 0.1897, 0.4486], ["O", "4e", 0.2547, 0.7123, 0.4403], ["O", "4e", 0.3669, 0.0407, 0.2609]], "relaxed_in": "r²SCAN", "starting_structure": "a calculated one from the Open Quantum Materials Database", "slab": {"atoms": 60, "thickness_A": 23.7, "surface_cell": {"a": 5.51, "b": 5.72, "gamma": 90.0}}}, "ground_state": {"method": "r²SCAN", "program": "dft", "energy_above_hull_meV_per_atom": 0, "magnetic_order": "none"}, "run_times": {"this_property": ["The learned potential PET-OMat, first guess at the structure, which DFT may not use (20 atoms): 8 s on 4 vCPUs (AMD EPYC).", "The learned potential PET-OMat, screening and relaxations of candidate slabs, 3 runs (at most 128 atoms): from 2.2 min (1 face) to 14 min (14 faces) on 16 vCPUs (AMD EPYC), summing to 20 min.", "r²SCAN relaxation in a fixed cell, 8 runs (9 k-points, cell with vacuum): from 20 s (40 atoms, 8 steps) to 93 s (60 atoms, 6 steps) on 16 vCPUs, summing to 5.3 min.", "r²SCAN single point, 10 runs (cell with vacuum): from 10 s (40 atoms, 9 k-points) to 70 s (60 atoms, 16 k-points) on 16 vCPUs (Intel Xeon), summing to 6.2 min.", "r²SCAN single point, 6 runs: from 20 s (20 atoms, 60 k-points) to 57 s (40 atoms, 6 k-points, cell with vacuum) on 4 vCPUs (Intel Xeon), summing to 3.8 min.", "r²SCAN single point with band energies, 4 runs (60 atoms, cell with vacuum): from 72 s (12 k-points, bands at 29 k-points) to 2.5 min (16 k-points, bands at 38 k-points) on 16 vCPUs (Intel Xeon), summing to 7.5 min.", "r²SCAN single point with band energies, 2 runs (20 atoms, bands at 1 k-point): 12 s (24 k-points) and 15 s (36 k-points) on 4 vCPUs (Intel Xeon).", "HSE06 single point with band energies (20 atoms, 24 k-points, bands at 5 k-points): 51 s on 16 vCPUs (Intel Xeon).", "HSE06 single point, 4 runs (40 atoms, cell with vacuum): from 49 s (6 k-points) to 1.9 min (9 k-points) on 16 vCPUs (Intel Xeon), summing to 5.5 min.", "Together these used 12 vCPU-hours.", "These runs were for 4 cuts of its faces together."]}}